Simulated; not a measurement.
{"formula": "Ni3Sn4", "space_group": "R-3m", "property": "pair of antisites", "of": {"defect": "Ni and Sn on each other's sites", "charge": 0}, "method": {"name": "r²SCAN supercell, relaxed in a fixed cell", "program": "dft", "known_error": "It wasn't checked against measurement; in our tests larger cells changed it by up to 0.52 eV, and may change it by more where the two atoms aren't neighbours or leave their sites."}, "notes": ["Two nearby atoms of unlike elements, from among Ni and Sn, were exchanged in a supercell of 49 atoms that repeats every 10.8 Å, and all atoms were relaxed in the fixed cell.", "An element's sites are numbered in the order in which the structure lists them.", "The values leave out spin–orbit coupling.", "The remaining notes are on the crystal's structure and ground state.", "r²SCAN puts grey tin, the reference for Sn, about 0.1 eV per atom too far below white tin, the metal (against the real difference in Mehl et al., arXiv:2010.07168). So a metal's formation energy can be about 0.1 eV too high for each Sn atom, as our fit to measured intermetallics also finds, with a wide scatter. That changes its energy above the hull only where elemental Sn is a competing phase."], "caution": "The crystal's structure or ground state is in some doubt; see the notes after the results.", "values": {"energy_to_exchange_two_nearby_atoms_eV": 1.9}, "structure": {"cell": {"a": 4.1, "c": 26.272}, "sites": [["Ni", "3a", 0, 0, 0], ["Ni", "6c", 0, 0, 0.0951], ["Sn", "6c", 0, 0, 0.2014], ["Sn", "6c", 0, 0, 0.3789]], "relaxed_in": "r²SCAN", "starting_structure": "a calculated one from the Alexandria database"}, "ground_state": {"method": "r²SCAN", "program": "dft", "energy_above_hull_meV_per_atom": 12, "magnetic_order": "none"}, "notes_on_the_results": {"notes": ["The cheapest pair that stays exchanged is Ni2–Sn1 (2.56 Å), whose exchange takes 1.90 eV.", "The mean distance to the atoms that were nearest to each site goes from 2.63 to 2.87 Å with Sn on Ni2's site (2 Ni and 6 Sn, which end at 2.42 to 3.39 Å) and from 2.62 to 2.53 Å with Ni on Sn1's site (1 Sn and 3 Ni, which end at 2.42 to 2.59 Å). Those atoms are each site's nearest before the swap, and needn't be so afterwards. The distances that shorten by 0.4 Å or more, to under 3.6 Å, are 2 Ni–Sn from 2.99 to 2.51 Å and 2 Ni–Sn from 4.10 to 3.38 Å. One Sn atom moves by 0.7 Å.", "The final run's finer k-points raised the swap's energy by 0.11 eV, which is included. A learned potential (PET-OMat) gave DFT its first guesses, and found no other low minimum by pushing the atoms around this pair, leaving aside any in which it goes back. Also relaxed: Ni1–Sn1 (4.20 Å), 0.12 eV higher; Ni1–Sn2 (2.65 Å), 0.21 eV higher; Ni2–Sn1 (2.79 Å), 0.85 eV higher; Ni2–Sn2 (4.39 Å), 1.94 eV higher; Ni2–Sn2 (4.91 Å), 1.97 eV higher. Part of that comparison is only on the relaxation's coarser k-points. Ni2–Sn2 (2.70 Å) doesn't count, since on relaxing one of the two atoms goes back to its own site. But the exchange of Ni2–Sn2 (2.70 Å) then leaves another defect, with an atom of Ni 2.6 Å from the nearest Ni site. That takes only about 0.8 eV, on the relaxation's k-points and with no further check, so the crystal may disorder more easily than its swap suggests.", "The remaining notes are on the crystal's structure and ground state.", "Another structure of this formula, a measured one (COD 2106093) in space group C2/m, lies 5 meV per atom below the crystal."]}, "run_times": {"this_property": ["The learned potential PET-OMat, relaxations of a supercell with an antisite pair, 2 runs (49 atoms): 29 s (2 defect positions) and 44 s (5 defect positions) on 16 vCPUs (AMD EPYC).", "r²SCAN relaxation in a fixed cell, 11 runs (49 atoms, 16 k-points): from 23 s (4 steps) to 2.2 min (16 steps) on 16 vCPUs (AMD EPYC), summing to 13 min.", "r²SCAN single point, 17 runs: from 36 s (7 atoms, 1,134 k-points) to 13 min (49 atoms, 162 k-points, spin-polarised) on 16 vCPUs (AMD EPYC), summing to 53 min.", "r²SCAN single point (7 atoms, 112 k-points): 7 s on 4 vCPUs (AMD EPYC).", "Together these used 18 vCPU-hours.", "Its runs, timed or not, include those on the perfect crystal."]}}